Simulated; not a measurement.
{"formula": "BiCu3S3", "space_group": "P2_12_12_1", "property": "the electronic and static permittivities, Born charges and optical vibrations at Γ", "method": {"name": "the dielectric response, starting from the crystal as relaxed in r²SCAN+rVV10", "program": "our DFT code", "run_in": "r²SCAN+rVV10", "as_run": ["Our DFT code calculated the response to a field by perturbation theory in r²SCAN, and the vibrations at Γ from displacements in r²SCAN+rVV10, for the relaxed crystal."], "by_quantity": ["birefringence: r²SCAN, of the electrons alone, at long wavelengths; in size", "electronic permittivity: r²SCAN", "refractive index: r²SCAN, of the electrons alone, at long wavelengths"], "in_general": "Perturbation theory gives the electronic permittivity and, except in most magnets, the Born charges. Where it can't take the ground state's functional, another stands in. Harmonic vibrations give the ions' part. Against measurements, r²SCAN's electronic permittivity was typically 5% off (HSE06's 2%), at worst 31% high or 66% low, and the top frequency 3%. Across 120 crystals, r²SCAN's static permittivity was typically 4% off below 20, and 21% above. Our DFT code gives the electrons' response and force constants. A repeat uses VASP. Our own scripts take slopes where runs give only forces or Berry phases, impose symmetry and sum rules, find the modes, and apply Gonze and Lee's formulas."}, "notes": ["Our DFT code calculated the response to a field by perturbation theory in r²SCAN, and the vibrations at Γ from displacements in r²SCAN+rVV10, for the relaxed crystal."], "caution": "Some of these results are doubtful; see the notes after them.", "structure": {"cell": {"a": 6.608, "b": 7.493, "c": 10.51}, "sites": [["Bi", "4a", 0.125, 0.1805, 0.2596], ["Cu", "4a", 0.0259, 0.5509, 0.5435], ["Cu", "4a", 0.0574, 0.1868, 0.5993], ["Cu", "4a", 0.1239, 0.3662, 0.9162], ["S", "4a", 0.095, 0.8083, 0.4264], ["S", "4a", 0.1053, 0.821, 0.0657], ["S", "4a", 0.1207, 0.5518, 0.7477]], "relaxed_in": "r²SCAN+rVV10", "starting_structure": "a measured one from the Crystallography Open Database"}, "values": {"electronic_permittivity": "11.12 (in r²SCAN)", "static_permittivity": 16.1, "refractive_index": "3.335 (in r²SCAN)", "birefringence": "0.157 (in r²SCAN)", "lowest_optical_vibration_at_Γ_in_cm⁻¹": 30, "highest_vibration_at_Γ_without_the_longitudinal_shift_in_cm⁻¹": 357, "highest_vibration_at_Γ_with_the_longitudinal_shift_in_cm⁻¹": 357}, "notes_on_the_results": {"notes": ["Electronic permittivity ε∞, with the ions held: 10.58 along a, 11.15 along b and 11.63 along c, with a mean of 11.12. Well below the gap and above the vibrations, the mean gives a refractive index of 3.335, and the birefringence is 0.157. In r²SCAN, whose gaps are usually too narrow, the least direct gap is only 1.12 eV, and spin–orbit coupling is left out, so the index and the figures that follow from it may be far off.", "Born charges in e, as means over directions, with their range over an element's sites: Bi +3.60, Cu +0.59 to +0.66, S −1.95 to −1.75.", "Static permittivity, with the ions free and the cell held: 14.1 along a, 17.7 along b and 16.4 along c, with a mean of 16.1. Of the 4.96 that the ions add to the mean, 0.67 comes from the vibration at 219 cm⁻¹ (kinetic energy 67% S and 30% Cu) and 0.43 from that at 89 cm⁻¹ (77% Cu and 15% S). The lowest vibration that adds 0.1 or more is at 39 cm⁻¹ (80% Cu and 13% S), and adds 0.33. The polar vibrations' mean frequency, weighted by what each adds and taken over inverse squares, is 87 cm⁻¹.", "Optical vibrations at Γ, without the longitudinal shift, run from 30 to 357 cm⁻¹, and number 81. The lowest one's kinetic energy is 52% Bi, 34% Cu and 14% S, and the highest one's 83% S and 17% Cu. With the field that a long polar wave brings, the polar vibrations reach 355 cm⁻¹ at most, so the highest frequency is still the 357 of one that isn't polar."], "on_the_method": {"caveats": ["In r²SCAN, whose gaps are usually too narrow, the least direct gap is only 1.12 eV, and spin–orbit coupling is left out, so the index and the figures that follow from it may be far off."]}}, "run_times": {"this_calculation": ["Our DFT code, r²SCAN+rVV10 finite-difference Γ-point phonons with their ground state (28 atoms, 48 k-points): 22 min on 16 vCPUs (Intel Xeon).", "Our DFT code, r²SCAN DFPT permittivity and Born charges with their ground state (28 atoms, 48 k-points, further k-points of its own for the field's response): 2.2 min on 16 vCPUs (AMD EPYC).", "Together these used 6.3 vCPU-hours."]}}